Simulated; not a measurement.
{"formula": "TiMnAs2", "space_group": "P-3m1", "property": "orbital make-up of the electronic states", "method": {"name": "r²SCAN, with Löwdin's projections of the states", "program": "our DFT code", "known_error": "In our tests on 61 crystals, our DFT code and VASP agreed within 0.05 eV on a centre and 1 point on a share nine times in ten, but another choice of orbitals often changes a share by 10 to 60% of itself, and typically moves a centre by 0.1 eV, or by 0.3 for an early metal's d and 0.7 for a metal's p."}, "notes": ["Our DFT code projects the states on free atoms' orbitals, made orthogonal by Löwdin's method, and our own script averages over energy, so counts and shares are approximate.", "A shell's centre is the mean energy of the middle 80% of its filled states, over all its element's atoms, and its marks are the means around their 10% and 90% points. Its count includes its share of the bonds, so a formally empty shell has one too.", "Energies are from the Fermi level, and states are counted down to −12 eV, or −17 for Ti 3d, As 4s and As 4p. A shell may have gaps between its marks, so its centre is a mean and needn't be a level. Weight in a distant band can pull a mark far out, and the centre too.", "Densities of states are of both spins, and are converged to about 5%, except beside narrow peaks and in dips. Those at the Fermi level are averaged over about 0.1 eV, so beside a steep edge they take in its tail.", "The rest of the states lies in shells that aren't named, such as most elements' outer s, or in no orbital, as between the atoms. Most metals' empty p shells aren't projected on, so their neighbours' counts and shares take in part of that weight.", "The remaining notes are on the crystal's structure and ground state.", "r²SCAN can give a metal moments that are too large, or that the real one lacks, and can choose the wrong order."], "structure": {"cell": {"a": 3.65, "c": 6.046}, "sites": [["Ti", "1a", 0, 0, 0], ["Mn", "1b", 0, 0, 0.5], ["As", "2d", "1/3", "2/3", 0.2536]], "relaxed_in": "r²SCAN", "starting_structure": "a calculated one, made by putting other elements into a structure from the Materials Project or the Crystallography Open Database and relaxing it with the learned potential PET-OMat"}, "values": {"filled_shells": {"Ti 3d": {"electrons_per_atom": 2.9, "centre_eV": -2.26, "lower_mark_eV": -6.3, "upper_mark_eV": -0.3}, "Mn 3d": {"electrons_per_atom": 5.5, "centre_eV": -3.34, "lower_mark_eV": -4.8, "upper_mark_eV": -1.4}, "As 4s": {"electrons_per_atom": 1.7, "centre_eV": -11.38, "lower_mark_eV": -12.3, "upper_mark_eV": -8.8}, "As 4p": {"electrons_per_atom": 4.0, "centre_eV": -3.46, "lower_mark_eV": -5.5, "upper_mark_eV": -1.4}}, "states_at_the_fermi_level_per_eV_per_atom": 0.43, "mean_states_per_eV_per_atom_in_ranges_from_the_fermi_level": {"−1.5 to 0 eV": 0.43, "−0.3 to 0 eV": 0.45, "0 to 0.3 eV": 0.41, "0 to 1.5 eV": 0.73}, "shares_at_the_fermi_level_percent": {"Ti 3d": 52, "As 4p": 22, "Mn 3d": 20, "As 4s": 1, "the rest": 4}, "states_at_the_fermi_level_per_eV_per_atom_of_its_element": {"Ti 3d": 0.89, "Mn 3d": 0.35, "As 4s": 0.012, "As 4p": 0.19}}, "ground_state": {"method": "r²SCAN", "program": "our DFT code", "energy_above_hull_meV_per_atom": 0, "magnetic_order": "ferromagnetic"}, "notes_on_the_results": {"notes": ["Within 1.5 eV of the Fermi level the density of states, per eV and atom and averaged over about 0.1 eV, is highest (1.48) at +1.45 eV. Within 1.5 eV of the Fermi level it is lowest (0.30) at +0.50 eV."]}, "run_times": {"this_property": ["Our DFT code, r²SCAN single point with density of states (4 atoms, 726 k-points, 4,851-point k-mesh for the density of states, spin-polarised): 13 s on 16 vCPUs (AMD EPYC)."]}}